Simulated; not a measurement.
{"series": "Exchange of Cl in TiCp2Cl2 with a co-reactant, in the gas", "what_changes": "the co-reactant", "about": "These values are gathered from the members' own records, and the series may have further members that aren't given here. A pair of members is compared in the methods that have both. The methods disagree on it if two put it in opposite orders, each by more than any stated margin, and it's otherwise too close to tell if one is within that margin. Signs are counted likewise. A percentage is null where the mean size is within the margin. Agreement between methods doesn't show that they're right.", "quantities": [{"quantity": "the reaction's enthalpy at 298 K, in kJ/mol", "methods_and_checks": ["Single points, in Gaussian bases, on PBE0-D3(BJ) structures, with shared vibrational and spin–orbit terms. CCSD(T) is in a triple-zeta basis, with MP2's correction to quadruple zeta. A member may never have been made. The check that follows covers only the members that are marked as within it. On 30 measured exchange enthalpies (nearly all the mean, per ligand, of replacing all of a centre's halides, methyls or hydrides with HF or water), ωB97M-V is off by a mean of 5 kJ/mol (11%), and passes the marks that were set beforehand."], "members": [{"member": "H2, which leaves H on the centre and gives H–Cl", "ωB97M-V": 95.9, "PBE0-D3(BJ)": 101.3, "r²SCAN-D4": 115.4, "ωB97M(2)": 110.9, "CCSD(T)": 106.0}, {"member": "SiH4, which leaves H on the centre and gives SiH3–Cl", "ωB97M-V": 22.1, "PBE0-D3(BJ)": 29.5, "r²SCAN-D4": 37.9, "ωB97M(2)": 38.9, "CCSD(T)": 33.3}, {"member": "HF, which leaves F on the centre and gives H–Cl", "ωB97M-V": -13.4, "PBE0-D3(BJ)": -5.3, "r²SCAN-D4": -19.7, "ωB97M(2)": -2.8, "CCSD(T)": -1.8}, {"member": "NH3, which leaves NH2 on the centre and gives H–Cl", "ωB97M-V": 81.4, "PBE0-D3(BJ)": 85.2, "r²SCAN-D4": 82.6, "ωB97M(2)": 85.4, "CCSD(T)": 79.2}, {"member": "H2O, which leaves OH on the centre and gives H–Cl", "ωB97M-V": 42.0, "PBE0-D3(BJ)": 48.2, "r²SCAN-D4": 37.8, "ωB97M(2)": 48.4, "CCSD(T)": 46.0}], "agreement": {"margin": 4.0, "all methods": {"on_each_member's_sign": {"agree": 4, "disagree": 0, "too_close_to_tell": 1}, "on_each_pair's_order": {"agree": 9, "disagree": 0, "too_close_to_tell": 1}}, "PBE0-D3(BJ) against ωB97M-V": {"on_each_member's_sign": {"agree": 5, "disagree": 0}, "on_each_pair's_order": {"agree": 10, "disagree": 0}, "mean_difference": 6.18, "mean_absolute_difference_as_percent_of_the_mean_size": 12.1, "mean_absolute_difference_in_changes_between_members_as_percent_of_their_mean_size": 3.8}, "r²SCAN-D4 against ωB97M-V": {"on_each_member's_sign": {"agree": 5, "disagree": 0}, "on_each_pair's_order": {"agree": 9, "disagree": 0, "too_close_to_tell": 1}, "mean_difference": 5.2, "mean_absolute_difference_as_percent_of_the_mean_size": 18.4, "mean_absolute_difference_in_changes_between_members_as_percent_of_their_mean_size": 25.8}, "ωB97M(2) against ωB97M-V": {"on_each_member's_sign": {"agree": 4, "disagree": 0, "too_close_to_tell": 1}, "on_each_pair's_order": {"agree": 10, "disagree": 0}, "mean_difference": 10.6, "mean_absolute_difference_as_percent_of_the_mean_size": 20.7, "mean_absolute_difference_in_changes_between_members_as_percent_of_their_mean_size": 12.3}, "CCSD(T) against ωB97M-V": {"on_each_member's_sign": {"agree": 4, "disagree": 0, "too_close_to_tell": 1}, "on_each_pair's_order": {"agree": 10, "disagree": 0}, "mean_difference": 6.94, "mean_absolute_difference_as_percent_of_the_mean_size": 15.3, "mean_absolute_difference_in_changes_between_members_as_percent_of_their_mean_size": 12.5}}}, {"quantity": "the saddle point's enthalpy over the separate reactants at 298 K, in kJ/mol", "methods_and_checks": ["Single points, in Gaussian bases, on PBE0-D3(BJ) structures, with shared vibrational and spin–orbit terms. CCSD(T) is in a triple-zeta basis, with MP2's correction to quadruple zeta. A member may never have been made. The check that follows covers only the members that are marked as within it. A check on 9 measured activation energies (of β-hydride elimination from alkyls of B, Al and Ga, and of the decay of SiH4, Si2H6 and GeH4) missed its marks, as only 5 gave a saddle in PBE0. With ωB97M-V added for such saddles, 9 of the same cases give one, and ωB97M-V is off by a mean of 10 kJ/mol (6.3%), and most on Si2H6, whose saddle lies under its products. Its changes between like molecules are 83% off, and too few are clear for a verdict. Any complex of the two reactants isn't calculated here. Where a Lewis acid meets a base such as NH3 or H2O, the barrier from their complex can be higher by 100 kJ/mol or more."], "members": [{"member": "H2, which leaves H on the centre and gives H–Cl", "ωB97M-V": 135.5, "PBE0-D3(BJ)": 121.1, "r²SCAN-D4": 123.6, "ωB97M(2)": 138.6, "CCSD(T)": 136.8}, {"member": "SiH4, which leaves H on the centre and gives SiH3–Cl", "ωB97M-V": 116.9, "PBE0-D3(BJ)": 109.4, "r²SCAN-D4": 115.9, "ωB97M(2)": 121.8, "CCSD(T)": 120.8}, {"member": "HF, which leaves F on the centre and gives H–Cl", "ωB97M-V": 45.7, "PBE0-D3(BJ)": 46.8, "r²SCAN-D4": 39.2, "ωB97M(2)": 43.6, "CCSD(T)": 46.6}, {"member": "H2O, which leaves OH on the centre and gives H–Cl", "ωB97M-V": 89.1, "PBE0-D3(BJ)": 87.0, "r²SCAN-D4": 77.4, "ωB97M(2)": 90.5, "CCSD(T)": 90.1}], "agreement": {"margin": 4.0, "all methods": {"on_each_member's_sign": {"agree": 4, "disagree": 0}, "on_each_pair's_order": {"agree": 6, "disagree": 0}}, "PBE0-D3(BJ) against ωB97M-V": {"on_each_member's_sign": {"agree": 4, "disagree": 0}, "on_each_pair's_order": {"agree": 6, "disagree": 0}, "mean_difference": -5.73, "mean_absolute_difference_as_percent_of_the_mean_size": 6.5, "mean_absolute_difference_in_changes_between_members_as_percent_of_their_mean_size": 17.5}, "r²SCAN-D4 against ωB97M-V": {"on_each_member's_sign": {"agree": 4, "disagree": 0}, "on_each_pair's_order": {"agree": 6, "disagree": 0}, "mean_difference": -7.77, "mean_absolute_difference_as_percent_of_the_mean_size": 8.0, "mean_absolute_difference_in_changes_between_members_as_percent_of_their_mean_size": 12.8}, "ωB97M(2) against ωB97M-V": {"on_each_member's_sign": {"agree": 4, "disagree": 0}, "on_each_pair's_order": {"agree": 6, "disagree": 0}, "mean_difference": 1.82, "mean_absolute_difference_as_percent_of_the_mean_size": 3.0, "mean_absolute_difference_in_changes_between_members_as_percent_of_their_mean_size": 7.6}, "CCSD(T) against ωB97M-V": {"on_each_member's_sign": {"agree": 4, "disagree": 0}, "on_each_pair's_order": {"agree": 6, "disagree": 0}, "mean_difference": 1.78, "mean_absolute_difference_as_percent_of_the_mean_size": 1.8, "mean_absolute_difference_in_changes_between_members_as_percent_of_their_mean_size": 3.1}}}]}